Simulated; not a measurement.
{"material": "amorphous SiO₂/largely crystalline HfO₂ with an oxide layer of 50% Ce and 50% Yb, at 3.6×10¹⁴ cations/cm²", "family": "thinner and thicker dipole layers between amorphous silica and largely crystalline hafnia", "design": {"dopant": "Ce", "codopant": "Yb", "share": 50, "cations": 4}, "added_cations_1e14_per_cm2": {"Ce": 1.81, "Yb": 1.81}, "method": "Learned potentials made this structure. NEP89 quenched the two films, and PET-MAD relaxed them, and then, with every mass set to 25 u, melted the middle of the stack at 5000 K, held it at 3200 K for 4.5 ps, cooled it to 1400 K in 9 ps and then to 100 K, and relaxed it. r²SCAN in VASP at 420 eV (PAW, Γ point, dipole correction) then relaxed it for up to 12 steps, towards 0.12 eV/Å. Atoms tagged 0 stayed where the potentials put them, and those tagged 2 moved as one body. A threshold shift is the vacuum step of a blank, which is the same stack with a layer of HfO₂, less this stack's. The learned potential is poor for open 4f shells, so it melted Lu in place of Yb, and only the DFT relaxation tells the two apart. There Yb is trivalent, with its 4f electrons held in the core, so their levels are left out of the gap. Our DFT code has no PAW file of Eu, Gd or Yb with 4f in the core, so VASP calculated these cells. The undoped ones are our DFT code's. The blank's layer has as many cations as this one. What HSE06 adds to the blank is taken from a blank with eight. No cell was tested for whether bonds still join the silica to the hafnia.", "check_against_measurements": "At this dose the method failed its check. With La, Al and Y, mean shifts from the blank were 0.165 V off, where predicting no shift gives 0.166, though the three came out in the measured order. From the stack with no layer, which wasn't the check's zero, they were 0.05 V off. The measured values were interpolated or scaled from other doses, and the other elements and quantities are unchecked at this one. No measured shift was compared for Ce. No measured shift was compared for Yb.", "limits": "There is no silicon channel, gate metal or fixed charge, and the layer was put at the interface by hand. The potentials have no explicit long-range electrostatics. PET-MAD's energies favour large dipoles more than r²SCAN's do, so it probably exaggerates differences between layers. The slab's free faces can set its gap. The melt's height is fixed by an assumed volume for each oxide, which the added thickness mostly repeats.", "note": "This is one small glass. Its step scatters from glass to glass by 0.6 to 1.2 V, depending on the layer, so only the mean of many is a prediction. A state's shares are of its weight inside VASP's PAW spheres, and another division would give other shares.", "zero_of_the_shifts": "The blank only adds HfO₂ to HfO₂, which should shift nothing, yet its vacuum step lies 0.21 ± 0.05 V from that of the stack with no layer, for an unknown cause. So the zero of these shifts is unsure by about that much, and those from the blank were mostly more negative than the measured ones.", "threshold_shift_of_all_cells_V": {"mean": -0.228, "standard_error": 0.074, "cells": 122, "mean_from_the_stack_with_no_layer": -0.015}, "r2SCAN": {"vacuum_step_hafnia_less_silica_eV": -1.27, "slab_gap_eV": 0.591, "highest_filled_state_shares": {"O": 0.94, "Si": 0.0, "Hf": 0.06, "Ce": 0.0, "Yb": 0.0}, "lowest_empty_state_shares": {"O": 0.02, "Si": 0.0, "Hf": 0.0, "Ce": 0.98, "Yb": 0.0}, "threshold_shift_V": -1.205, "largest_force_left_eV_per_angstrom": 0.112, "dopants": {"Ce": {"effective_coordination_number": 5.89, "oxygen_bond_angstrom": 2.3, "share_of_its_oxygens_on_Si": 0.15, "share_of_its_oxygens_on_Hf": 0.92}, "Yb": {"effective_coordination_number": 4.26, "oxygen_bond_angstrom": 2.189, "share_of_its_oxygens_on_Si": 0.5, "share_of_its_oxygens_on_Hf": 0.5}}, "Si_O_Si_bridges": 43, "oxygens_on_one_Si": 10, "O_O_bonds": 0}, "structure_from_the_learned_potentials": {"cell_angstrom": [10.5, 10.5, 28.0], "elements": "O O O O O O Si Si Si O O O Si O Si Si Si Si O O O O O Si O O O Si O O Si O O O Si O O O Si O O Si O O O O O Si Si O Si O O O O O Si O O Si O Si O Si Si Si O O Si O O O O Hf Hf O Hf Hf O O Hf O O O Hf O O O O O O O Hf O Hf O O O O O Hf Hf O O O Hf Hf Hf O Hf O Hf O O O Hf O Hf O O O O O Hf O O O O O Hf O O Hf O Hf O O O Hf O O Hf Hf O O O Ce O O O O O Yb Ce Yb", "tags": "11001100000011010001100001110101101101101100000100001011100001010101011112222112122221212122212121222122211211112112121221211112221211111111221211111111111", "positions_angstrom": [[3.403, 3.585, 12.988], [3.64, 5.072, 10.64], [2.245, 6.961, 6.015], [9.739, 0.756, 5.228], [10.067, 1.486, 10.42], [5.894, 10.132, 10.718], [4.377, 3.445, 6.796], [8.325, 4.834, 6.576], [2.793, 5.748, 6.943], [3.972, 4.904, 6.164], [1.731, 2.239, 8.866], [9.006, 8.667, 5.556], [3.24, 0.859, 11.218], [2.699, 9.872, 11.687], [6.05, 4.673, 8.804], [7.085, 9.395, 11.598], [5.438, 9.182, 6.632], [8.047, 7.608, 6.353], [8.058, 1.578, 6.999], [2.012, 1.886, 11.301], [3.809, 7.699, 10.541], [2.16, 9.079, 7.765], [0.265, 2.458, 6.805], [9.608, 6.411, 8.587], [4.755, 3.789, 8.356], [6.932, 3.955, 9.94], [1.057, 6.82, 14.577], [1.177, 9.233, 11.463], [3.973, 8.956, 5.957], [8.535, 4.627, 11.955], [6.451, 1.424, 6.876], [7.454, 2.319, 11.899], [5.734, 4.559, 12.216], [10.213, 9.863, 7.435], [9.968, 4.996, 11.277], [0.34, 3.894, 10.474], [1.187, 9.284, 5.358], [5.628, 6.124, 9.345], [3.956, 2.219, 13.685], [9.506, 5.06, 7.689], [9.584, 6.13, 10.175], [4.087, 4.795, 12.177], [5.422, 9.258, 8.275], [1.712, 4.614, 7.415], [3.032, 2.526, 6.682], [6.487, 8.022, 6.226], [5.645, 2.652, 6.164], [4.064, 6.399, 9.695], [9.346, 2.083, 6.139], [3.34, 6.514, 8.255], [2.411, 8.58, 6.229], [6.914, 4.845, 7.423], [6.395, 8.041, 12.063], [8.411, 7.38, 7.962], [0.729, 9.368, 9.944], [0.23, 9.98, 12.536], [0.87, 2.383, 10.243], [0.404, 7.352, 8.358], [8.251, 6.157, 5.639], [1.647, 2.975, 7.437], [6.047, 0.08, 6.073], [1.598, 6.443, 13.085], [5.942, 1.275, 8.409], [7.13, 3.849, 11.551], [10.173, 9.781, 5.814], [5.305, 0.054, 9.272], [8.738, 3.546, 5.655], [3.86, 0.656, 9.75], [0.667, 8.96, 8.379], [7.426, 9.662, 16.841], [1.439, 7.787, 12.162], [4.263, 1.214, 12.427], [0.276, 5.928, 17.804], [2.069, 4.532, 21.24], [9.066, 4.526, 21.246], [0.317, 0.39, 20.948], [0.322, 7.115, 22.341], [7.372, 5.084, 18.319], [2.106, 4.581, 19.141], [7.32, 5.641, 20.961], [7.57, 9.483, 14.89], [7.32, 0.392, 20.955], [5.572, 5.972, 22.772], [0.302, 3.112, 20.757], [3.818, 1.862, 22.341], [9.003, 4.389, 19.131], [2.067, 0.722, 22.758], [3.142, 8.624, 14.281], [5.566, 3.16, 22.725], [1.866, 9.453, 19.113], [2.077, 8.415, 22.704], [3.836, 8.364, 20.752], [0.313, 1.864, 22.34], [7.2, 3.997, 16.714], [3.827, 7.117, 22.34], [9.624, 1.654, 17.693], [9.073, 8.412, 22.718], [5.11, 1.433, 17.164], [2.073, 5.975, 22.764], [2.061, 3.162, 22.707], [5.572, 9.777, 21.236], [0.919, 7.456, 18.851], [9.069, 0.717, 22.766], [3.822, 0.392, 20.946], [5.577, 8.414, 22.716], [7.263, 8.69, 18.458], [3.9, 8.884, 18.671], [5.572, 4.526, 21.249], [5.334, 7.799, 17.698], [3.187, 1.513, 16.767], [0.364, 8.448, 17.171], [4.346, 7.964, 15.842], [5.564, 0.717, 22.764], [9.129, 9.553, 19.065], [3.198, 3.466, 17.001], [7.316, 1.863, 22.348], [5.637, 9.758, 19.187], [9.068, 9.776, 21.239], [3.448, 9.622, 16.837], [9.075, 5.97, 22.77], [3.826, 3.113, 20.759], [5.924, 8.365, 14.757], [3.824, 5.639, 20.956], [8.972, 0.963, 11.979], [7.852, 1.196, 15.365], [5.466, 4.889, 18.927], [9.264, 8.472, 14.868], [9.06, 3.16, 22.724], [7.314, 3.11, 20.763], [2.07, 9.781, 21.232], [8.023, 6.866, 17.705], [0.319, 5.638, 20.955], [3.685, 5.16, 17.946], [1.701, 1.42, 18.132], [0.214, 0.003, 18.018], [0.501, 0.353, 15.951], [9.872, 1.76, 13.586], [3.896, 6.091, 16.192], [6.389, 2.332, 16.046], [2.824, 7.074, 18.519], [0.316, 8.363, 20.755], [7.325, 7.117, 22.347], [9.755, 1.939, 15.514], [7.326, 8.361, 20.758], [2.942, 1.517, 14.749], [0.525, 5.421, 12.452], [0.413, 3.528, 18.234], [8.472, 9.735, 10.897], [5.323, 2.583, 14.461], [7.385, 10.283, 13.015], [3.279, 6.117, 12.949], [10.337, 3.729, 16.099], [4.338, 8.312, 12.4], [1.071, 9.263, 14.557], [9.938, 6.743, 16.094]]}, "structure_after_r2SCAN": {"cell_angstrom": [10.5, 10.5, 28.0], "elements": "O O O O O O Si Si Si O O O Si O Si Si Si Si O O O O O Si O O O Si O O Si O O O Si O O O Si O O Si O O O O O Si Si O Si O O O O O Si O O Si O Si O Si Si Si O O Si O O O O Hf Hf O Hf Hf O O Hf O O O Hf O O O O O O O Hf O Hf O O O O O Hf Hf O O O Hf Hf Hf O Hf O Hf O O O Hf O Hf O O O O O Hf O O O O O Hf O O Hf O Hf O O O Hf O O Hf Hf O O O Ce O O O O O Yb Ce Yb", "tags": "11001100000011010001100001110101101101101100000100001011100001010101011112222112122221212122212121222122211211112112121221211112221211111111221211111111111", "positions_angstrom": [[3.415, 3.593, 12.971], [3.624, 5.075, 10.627], [2.245, 6.961, 6.015], [9.739, 0.756, 5.228], [10.07, 1.474, 10.411], [5.883, 10.122, 10.721], [4.377, 3.445, 6.796], [8.325, 4.834, 6.576], [2.793, 5.748, 6.943], [3.972, 4.904, 6.164], [1.731, 2.239, 8.866], [9.006, 8.667, 5.556], [3.224, 0.865, 11.213], [2.67, 9.884, 11.69], [6.05, 4.673, 8.804], [7.112, 9.38, 11.552], [5.438, 9.182, 6.632], [8.047, 7.608, 6.353], [8.058, 1.578, 6.999], [2.002, 1.898, 11.301], [3.819, 7.694, 10.57], [2.16, 9.079, 7.765], [0.265, 2.458, 6.805], [9.608, 6.411, 8.587], [4.755, 3.789, 8.356], [6.941, 3.958, 9.934], [1.036, 6.81, 14.55], [1.157, 9.239, 11.458], [3.973, 8.956, 5.957], [8.528, 4.647, 11.963], [6.451, 1.424, 6.876], [7.45, 2.337, 11.896], [5.734, 4.588, 12.197], [10.213, 9.863, 7.435], [9.96, 4.995, 11.264], [0.314, 3.889, 10.453], [1.187, 9.284, 5.358], [5.624, 6.123, 9.35], [3.982, 2.233, 13.662], [9.506, 5.06, 7.689], [9.574, 6.135, 10.174], [4.086, 4.811, 12.16], [5.422, 9.258, 8.275], [1.712, 4.614, 7.415], [3.032, 2.526, 6.682], [6.487, 8.022, 6.226], [5.645, 2.652, 6.164], [4.061, 6.404, 9.694], [9.346, 2.083, 6.139], [3.34, 6.514, 8.255], [2.411, 8.58, 6.229], [6.914, 4.845, 7.423], [6.427, 8.025, 12.025], [8.411, 7.38, 7.962], [0.733, 9.373, 9.94], [0.191, 9.968, 12.534], [0.863, 2.385, 10.234], [0.404, 7.352, 8.358], [8.251, 6.157, 5.639], [1.647, 2.975, 7.437], [6.047, 0.08, 6.073], [1.603, 6.434, 13.058], [5.942, 1.275, 8.409], [7.124, 3.869, 11.545], [10.173, 9.781, 5.814], [5.299, 0.053, 9.269], [8.738, 3.546, 5.655], [3.852, 0.647, 9.751], [0.667, 8.96, 8.379], [7.467, 9.68, 16.774], [1.402, 7.795, 12.169], [4.263, 1.206, 12.415], [0.3, 5.958, 17.732], [2.101, 4.565, 21.119], [9.098, 4.558, 21.125], [0.349, 0.423, 20.827], [0.354, 7.148, 22.22], [7.382, 5.108, 18.267], [2.136, 4.615, 19.026], [7.352, 5.674, 20.84], [7.581, 9.527, 14.842], [7.352, 0.424, 20.834], [5.603, 6.004, 22.651], [0.333, 3.145, 20.636], [3.85, 1.895, 22.22], [9.035, 4.435, 19.031], [2.099, 0.755, 22.637], [3.092, 8.616, 14.252], [5.598, 3.193, 22.605], [1.888, 9.486, 18.998], [2.109, 8.448, 22.583], [3.868, 8.397, 20.632], [0.345, 1.896, 22.219], [7.246, 4.025, 16.664], [3.859, 7.15, 22.22], [9.657, 1.674, 17.595], [9.105, 8.445, 22.597], [5.193, 1.437, 17.114], [2.105, 6.008, 22.643], [2.093, 3.195, 22.586], [5.604, 9.81, 21.116], [0.952, 7.497, 18.745], [9.101, 0.75, 22.645], [3.854, 0.424, 20.825], [5.609, 8.446, 22.595], [7.282, 8.715, 18.384], [3.928, 8.91, 18.584], [5.604, 4.559, 21.128], [5.36, 7.836, 17.606], [3.27, 1.537, 16.717], [0.382, 8.456, 17.052], [4.36, 8.005, 15.787], [5.596, 0.75, 22.643], [9.169, 9.569, 18.957], [3.328, 3.487, 16.928], [7.348, 1.896, 22.227], [5.668, 9.772, 19.086], [9.1, 9.809, 21.118], [3.497, 9.677, 16.76], [9.107, 6.003, 22.649], [3.858, 3.146, 20.639], [5.886, 8.494, 14.67], [3.856, 5.672, 20.835], [8.952, 0.98, 11.946], [7.878, 1.217, 15.301], [5.482, 4.925, 18.845], [9.25, 8.461, 14.809], [9.092, 3.193, 22.603], [7.346, 3.143, 20.642], [2.102, 9.814, 21.112], [8.031, 6.881, 17.63], [0.35, 5.671, 20.834], [3.721, 5.193, 17.856], [1.717, 1.451, 17.98], [0.235, 0.016, 17.901], [0.447, 0.333, 15.837], [9.888, 1.79, 13.516], [3.93, 6.128, 16.108], [6.433, 2.36, 16.001], [2.848, 7.116, 18.405], [0.348, 8.396, 20.634], [7.356, 7.15, 22.227], [9.772, 1.973, 15.434], [7.358, 8.394, 20.637], [2.968, 1.546, 14.73], [0.536, 5.413, 12.422], [0.429, 3.552, 18.16], [8.482, 9.749, 10.834], [5.364, 2.581, 14.419], [7.417, 10.283, 12.966], [3.267, 6.12, 12.933], [10.341, 3.766, 16.018], [4.383, 8.392, 12.376], [1.005, 9.192, 14.524], [9.866, 6.691, 16.057]]}, "run_times": ["melt and quench of 2 cells with the learned potential PET-MAD, 64 runs (155 atoms): 1,972 to 4,486 s each on 4 vCPUs (AMD EPYC, Intel Xeon).", "r²SCAN relaxation in VASP, 128 runs (155 atoms): 1,279 to 12,850 s each on 16 vCPUs (AMD EPYC, Intel Xeon).", "HSE06 single point in VASP, 4 runs (155 atoms): 1,274 to 2,523 s each on 16 vCPUs (AMD EPYC, Intel Xeon)."]}